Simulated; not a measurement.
{"formula": "CsZn3F9", "space_group": "P6/mmm", "property": "plasma frequency and Fermi velocity", "method": {"name": "r²SCAN", "program": "The DFT code and BoltzTraP2 26.3.1", "known_error": "In our tests on 28 metals, its plasma frequencies missed the measured ones by 13% in the median and were mostly too high, most of all in the magnets Fe and FeSn, at 1.7 and 2.6 times the measured."}, "notes": ["BoltzTraP2 interpolated the bands from 108 irreducible k-points. The sums over the Fermi surface are at 300 K, without spin–orbit coupling. The plasma frequency is Drude's, unscreened. All electrons are taken to have one mean free path λ, which isn't calculated. Correlations that make electrons heavier are left out."], "caution": "The crystal's structure or ground state is in some doubt; see the notes after the results.", "structure": {"cell": {"a": 7.399, "c": 3.862}, "sites": [["Cs", "1a", 0, 0, 0], ["Zn", "3g", 0.5, 0, 0.5], ["F", "3f", 0.5, 0, 0], ["F", "6m", 0.2042, 0.4084, 0.5]], "relaxed_in": "r²SCAN", "starting_structure": "a calculated one from the Alexandria database"}, "values": {"plasma_frequency_eV": 2.63, "rms_fermi_velocity_1e5_m_per_s": 3.2, "resistivity_times_mean_free_path_1e-16_ohm_m2": 23.2, "lowest_plasma_frequency_eV": 2.38, "highest_plasma_frequency_eV": 3.09, "resistivity_times_mean_free_path_along_best_axis_1e-16_ohm_m2": 17.0, "resistivity_times_mean_free_path_along_worst_axis_1e-16_ohm_m2": 28.3}, "ground_state": {"method": "r²SCAN", "program": "dft", "energy_above_hull_meV_per_atom": 21, "magnetic_order": "none"}, "notes_on_the_results": {"notes": ["The plasma frequency is 2.38 eV in the ab plane and 3.09 along c, with a root mean square of 2.63. On their own k-mesh, these sums have 0.37 states per eV and atom at the Fermi level.", "The resistivity times λ is 28.3 × 10⁻¹⁶ Ω m² in the ab plane and 17.0 along c, with a harmonic mean of 23.2.", "The remaining notes are on the crystal's structure and ground state.", "By the formula's charges, its anions' p bands have holes, which r²SCAN tends to spread too far. A real crystal would probably trap those, on single anions or between two, and so have a gap."]}, "run_times": {"this_property": ["r²SCAN single point with band energies (13 atoms, 270 k-points, bands at 56 k-points): 31 s on 4 vCPUs (Intel Xeon).", "r²SCAN single point with band energies, 2 runs (13 atoms, 270 k-points): 5 s (bands at 108 k-points) and 11 s (bands at 320 k-points) on 16 vCPUs (AMD EPYC).", "BoltzTraP2, band interpolation and Boltzmann transport, 2 runs (13 atoms, 4 bands): 3 s (56 irreducible k-points) and 3 s (108 irreducible k-points) on 4 vCPUs (AMD EPYC).", "Together these used 6.7 vCPU-minutes."]}}